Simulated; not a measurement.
{"formula": "Nb2V3Ga", "space_group": "R-3m", "property": "relaxed structure and formation energy", "method": {"name": "r²SCAN", "program": "dft", "known_error": "On alloys and other crystals with few anions or none in our tests, it missed measured formation enthalpies by 0.05 eV per atom and volumes by 1.5% on average. Its competing phases and elements may have used any of our builds. Put on one zero, their energies agreed within 0.13 meV per atom in nine of ten, but about one magnetic run in fifty ended in another state."}, "notes": ["A learned potential took the relaxation's first steps, and DFT finished it. No distortion of lower symmetry was looked for, except any that an order of spins or orbitals brings, so the crystal may be unstable against one.", "The hull is built from a list of measured and predicted phases of these elements, in the same method. Most of those were relaxed by a learned potential and then loosely by DFT, which in a few left the potential's cell as it was.", "In our tests the cohesive energies of 22 transition metals missed by 0.4 eV per atom on average, and a compound carries its elements' errors in proportion.", "The states at the Fermi level are averaged over about 0.1 eV.", "The formation energy is relative to bcc Nb, bcc V and α-Ga."], "values": {"formation_energy_eV_per_atom": -0.185, "energy_above_hull_meV_per_atom": 33, "cohesive_energy_eV_per_atom": 5.14, "band_gap_eV": 0.0, "states_at_fermi_level_per_eV_per_atom": 0.98, "unenhanced_sommerfeld_coefficient_mJ_per_K2_per_mol_of_atoms": 2.32, "density_g_per_cm3": 7.51, "volume_Å3_per_atom": 15.05, "magnetic_order": "none", "dimensions_of_bonding": 3, "is_polar": false, "nearest_neighbours_Å": {"V–V": 2.45, "V–Ga": 2.59, "Nb–Ga": 2.88}, "neighbours": {"Nb": "3 Ga at 2.88 Å, 9 V (6 at 2.95 and 3 at 3.05 Å) and 4 Nb (3 at 3.02 and 1 at 3.27 Å)", "V": "4 V at 2.45 Å, 2 Ga at 2.59 Å and 6 Nb (4 at 2.95 and 2 at 3.05 Å) [icosahedron]", "Ga": "6 V at 2.59 Å and 6 Nb at 2.88 Å [icosahedron]"}, "lowest_mixture_of_other_formulas": [{"formula": "NbV2", "space_group": "P6_3/mmc", "share_of_atoms": 0.5, "formation_energy_eV_per_atom": -0.063, "structure_is_by_analogy": true}, {"formula": "Nb3Ga2", "space_group": "P4/mbm", "share_of_atoms": 0.278, "formation_energy_eV_per_atom": -0.449, "structure_is_from": "the Materials Project"}, {"formula": "V3Ga", "space_group": "Fm-3m", "share_of_atoms": 0.222, "formation_energy_eV_per_atom": -0.278, "structure_is_from": "our own calculations"}], "energy_above_that_mixture_meV_per_atom": 33}, "structure": {"cell": {"a": 4.901, "c": 13.025}, "sites": [["Nb", "6c", 0, 0, 0.3743], ["V", "9d", 0.5, 0, 0.5], ["Ga", "3a", 0, 0, 0]], "relaxed_in": "r²SCAN", "before_relaxation": {"source": "a calculated one from the Alexandria database", "space_group": "R-3m", "cell": {"a": 4.924, "c": 13.088}, "sites": [["Nb", "6c", 0, 0, 0.3742], ["V", "9d", 0.5, 0, 0.5], ["Ga", "3a", 0, 0, 0]]}}, "notes_on_the_results": {"notes": ["Another structure of this formula, one built by analogy with a form of Nb₂V₃Fe, in space group P6_3/mmc, lies 8 meV per atom below the crystal. That structure has a formation energy of −0.193 eV per atom and 15.0 Å³ per atom, and is listed with 12 atoms in its primitive cell. On its own mesh of k-points, that structure's gap is zero in r²SCAN.", "No lower state came from starting with parallel or opposed spins."]}, "run_times": {"relaxation_and_ground_state": ["The learned potential PET-OMat, first guess at the structure, which DFT may not use (6 atoms): 10 s on 4 vCPUs (AMD EPYC).", "r²SCAN single point, 11 runs: from 6 s (6 atoms, 7×7×7 k-mesh, light settings) to 31 s (12 atoms, 196 k-points, spin-polarised, light settings) on 4 vCPUs (Intel Xeon), summing to 2.3 min.", "r²SCAN single point, 3 runs (12 atoms, spin-polarised, light settings): from 22 s (196 k-points) to 34 s (256 k-points) on 16 vCPUs (Intel Xeon), summing to 87 s.", "r²SCAN relaxation (6 atoms, 432 k-points, 5 steps): 18 s on 4 vCPUs (Intel Xeon).", "r²SCAN single point with band energies (6 atoms, 8×8×8 k-mesh, bands at 278 k-points): 23 s on 4 vCPUs (Intel Xeon).", "Together these used 36 vCPU-minutes."]}}